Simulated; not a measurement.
{"formula": "HfRuP", "space_group": "P-62m", "property": "relaxed structure and formation energy", "method": {"name": "r²SCAN", "program": "dft", "known_error": "On compounds other than oxides and halides in our tests, it missed measured formation enthalpies by 0.06 eV per atom and volumes by 1.6% on average. Its competing phases and elements may have used any of our builds. Put on one zero, their energies agreed within 0.13 meV per atom in nine of ten, but about one magnetic run in fifty ended in another state."}, "notes": ["A learned potential took the relaxation's first steps, and DFT finished it. No distortion of lower symmetry was looked for, except any that an order of spins or orbitals brings, so the crystal may be unstable against one.", "The values with spin–orbit coupling rest on a further run, with no atom moved. All the others leave it out.", "The hull is built from a list of measured and predicted phases of these elements, in the same method. Most of those were relaxed by a learned potential and then loosely by DFT, which in a few left the potential's cell as it was.", "In our tests the cohesive energies of 22 transition metals missed by 0.4 eV per atom on average, and a compound carries its elements' errors in proportion.", "The states at the Fermi level are averaged over about 0.1 eV.", "A label such as P1 counts that element's sites, in the structure's order.", "The formation energy is relative to hcp Hf, hcp Ru and black P (measured enthalpies usually start from red P or else from white P, which lies higher).", "The relaxed crystal is itself among the listed phases, one from the Materials Project."], "structure": {"cell": {"a": 6.396, "c": 3.781}, "sites": [["Hf", "3f", 0.4166, 0, 0], ["Ru", "3g", 0.7536, 0, 0.5], ["P", "1a", 0, 0, 0], ["P", "2d", "1/3", "2/3", 0.5]], "relaxed_in": "r²SCAN", "before_relaxation": {"source": "a calculated one from the Materials Project", "space_group": "P-62m", "cell": {"a": 6.398, "c": 3.767}, "sites": [["Hf", "3f", 0.4165, 0, 0], ["Ru", "3g", 0.7536, 0, 0.5], ["P", "1a", 0, 0, 0], ["P", "2d", "1/3", "2/3", 0.5]]}}, "values": {"formation_energy_eV_per_atom": -1.144, "energy_above_hull_meV_per_atom": 14, "cohesive_energy_eV_per_atom": 6.49, "band_gap_eV": 0.0, "states_at_fermi_level_per_eV_per_atom": 0.7, "unenhanced_sommerfeld_coefficient_mJ_per_K2_per_mol_of_atoms": 1.65, "density_g_per_cm3": 11.55, "volume_Å3_per_atom": 14.89, "magnetic_order": "none", "formation_energy_with_spin_orbit_eV_per_atom": -1.143, "band_gap_with_spin_orbit_eV": 0.0, "states_at_fermi_level_with_spin_orbit_per_eV_per_atom": 0.68, "dimensions_of_bonding": 3, "is_polar": false, "nearest_neighbours_Å": {"Ru–P": 2.46, "Hf–P": 2.66}, "neighbours": {"Hf": "5 P (1 at 2.66 and 4 at 2.70 Å), 6 Ru (2 at 2.87 and 4 at 2.99 Å) and 4 Hf at 3.33 Å", "Ru": "4 P at 2.46 Å, 2 Ru at 2.73 Å and 6 Hf (2 at 2.87 and 4 at 2.99 Å) [RuP₄ tetrahedron, angles 97 to 115°]", "P1": "6 Ru at 2.46 Å and 3 Hf at 2.66 Å [PRu₆Hf₃ tricapped trigonal prism]", "P2": "3 Ru at 2.46 Å and 6 Hf at 2.70 Å [PRu₃Hf₆ tricapped trigonal prism]"}, "lowest_mixture_of_other_formulas": [{"formula": "Hf2Ru12P7", "space_group": "P-6", "share_of_atoms": 0.412, "formation_energy_eV_per_atom": -0.758, "structure_is_from": "Alexandria"}, {"formula": "HfP", "space_group": "P6_3/mmc", "share_of_atoms": 0.392, "formation_energy_eV_per_atom": -1.437, "structure_is_from": "the Materials Project"}, {"formula": "HfRu", "space_group": "Pm-3m", "share_of_atoms": 0.196, "formation_energy_eV_per_atom": -0.864, "structure_is_from": "the Materials Project"}], "energy_above_that_mixture_meV_per_atom": -99}, "measured": ["The measured superconducting critical temperature is 12.7 K, the upper end of a transition 1.6 K wide, by ac magnetic susceptibility, on a sintered polycrystal (Barz et al., Proceedings of the National Academy of Sciences of the United States of America, 1980)."], "notes_on_the_results": {"notes": ["Through its 5 P, Hf shares edges with 6 Hf and 6 Ru, and corners with 10 Hf (Hf–P–Hf 120 to 138°) and 6 Ru. Through its 4 P, Ru shares edges with 6 Hf and 2 Ru, and corners with 6 Hf and 10 Ru (Ru–P–Ru 100 to 143°).", "The crystal lies 14 meV per atom above another structure of this formula, one built by analogy with a form of ZrRuP, in space group Pnma. That structure has a formation energy of −1.158 eV per atom and 14.9 Å³ per atom, and is listed with 12 atoms in its primitive cell. On its own mesh of k-points, that structure's gap is zero in r²SCAN.", "No lower state came from starting with parallel or opposed spins."]}, "run_times": {"relaxation_and_ground_state": ["r²SCAN single point, 9 runs: from 10 s (9 atoms, 324 k-points, light settings) to 42 s (18 atoms, 180 k-points, spin-polarised, light settings) on 4 vCPUs (AMD EPYC), summing to 3.0 min.", "r²SCAN single point, 3 runs (18 atoms, spin-polarised, light settings): from 21 s (180 k-points) to 54 s (162 k-points) on 16 vCPUs, summing to 1.8 min.", "r²SCAN relaxation (9 atoms, 360 k-points, 6 steps): 22 s on 4 vCPUs (AMD EPYC).", "r²SCAN single point with band energies (9 atoms, 396 k-points, bands at 168 k-points): 9 s on 16 vCPUs (AMD EPYC).", "r²SCAN single point with density of states (9 atoms, 200 k-points, 1,600-point k-mesh for the density of states): 20 s on 4 vCPUs (AMD EPYC).", "r²SCAN+SOC single point with density of states (9 atoms, 200 k-points, 1,600-point k-mesh for the density of states): 25 s on 16 vCPUs (AMD EPYC).", "Together these used 53 vCPU-minutes."]}}